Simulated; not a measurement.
{"formula": "SnBr2", "space_group": "Pnma", "property": "barrier to an ion's migration", "of": {"ion": "Br", "charge": -1, "mechanism": "interstitial", "path": "the easiest that leads in all three directions"}, "method": {"name": "r²SCAN+rVV10 in a supercell, on paths from nudged elastic bands in the learned potential PET-MAD", "program": "The DFT code, with UPET 0.3.1 and ASE 3.30 for the paths", "known_error": "For insulators' own interstitials we have compared only four barriers with measurements, and plain r²SCAN was 0.2 to 0.4 eV too low for F in three fluorites, and 0.06 for Ag in AgBr."}, "notes": ["The barrier is the least energy, above the lowest form of one isolated interstitial, at which the hops that were found join into one network in three directions. The energy to make the interstitial, its binding to other defects, and zero-point motion are left out.", "The supercell has 48 atoms and repeats every 12.0 Å, with the crystal's lattice held. The interstitial is made by adding Br⁻, against a uniform background charge, so no polaron goes with it.", "The potential's own figures and the hops' lengths come from structures that the learned potential PET-MAD relaxed and DFT didn't. The potential was trained on r²SCAN, and has no notion of charge.", "An element's sites are numbered in the order in which the structure lists them.", "The search follows a limited number of forms and hops, and can miss a lower path.", "Fixed settings of the search for hops, unless a run says otherwise: BFGS relaxes the defect's forms to 0.015 eV/Å or for 150 steps, whichever comes first. Each hop is first relaxed halfway along, in up to 5 of the roomiest ways past the atoms in between. Only hops that may bear on a barrier, and a few more, get a band, by one of those ways. Another way gets one only if its middle lies below that band's top, so a lower way can be missed. A band starts with 5 to 9 images between its ends, and has springs of 1 eV/Å² and the improved tangent. FIRE moves it to 0.3 eV/Å or for 25 steps, and then, with its top image climbing and looser limits for the others, to 0.04 eV/Å or for 80 steps. A band that passes a resting place is split there. A top image that hasn't settled is then moved on its own, by BFGS. A hop is given up if its ends relax to other places, if over 0.12 eV/Å is left on its top image, or if an atom jumps over 2.2 Å between images. In a larger cell BFGS relaxes each form and saddle to 0.01 eV/Å or for 110 steps, with a saddle kept from moving along its unstable mode, or along its band if none is found. It counts as lost there if its fastest atom's distance to one of its 4 nearest neighbours changes by over 0.3 Å. Any band still running 120 minutes into the search is stopped, and so is any relaxation at 180 minutes.", "Fixed settings of the denser bands in PET-MAD: up to 12 hops that still have no saddle, and may decide the easiest path or the barrier that was asked for, get such bands from two starts, and keep the lower. Those have 7 to 35 images between their ends, whatever number the run has set, and springs of 5 eV/Å². FIRE moves them whole for up to 250 steps, and only then do their top images climb, by BFGS. They are given up 220 minutes into the search, and in this potential the search's other two limits on time are 180 minutes longer than usual.", "Fixed settings of DFT's correction of a hop: it takes up to 10 quasi-Newton steps, which start from the potential's force constants and move no atom over 0.2 Å. They end once the next is predicted to change the energy by under 0.02 eV, or 0.06 after the last that is allowed, and that change is added. A saddle whose first forces reach 0.15 eV/Å (rms) is also tested by a step off it, if any step is left.", "The values leave out spin–orbit coupling.", "The remaining notes are on the crystal's structure and ground state.", "The gap of a halide in r²SCAN+rVV10 is typically 25 to 35% too narrow, by our tests."], "caution": "Some of these results are doubtful; see the notes after them.", "values": {"barrier_in_all_three_directions_eV": 0.59, "hops_calculated_in_DFT": [{"between": "form A and form B", "atoms_move_by_Å": [1.56, 1.32], "saddle_above_the_lowest_form_eV": 0.39}, {"between": "form B and form C", "only_turns_in_place": true, "atoms_move_by_Å": [1.42, 0.84], "saddle_above_the_lowest_form_eV": 0.56}, {"between": "form A and form C", "atoms_move_by_Å": [2.77, 1.59], "saddle_above_the_lowest_form_eV": 0.57}, {"between": "form C and form C", "atoms_move_by_Å": [1.62, 1.59, 1.5], "saddle_above_the_lowest_form_eV": 0.59}], "energy_above_the_lowest_form_eV": {"form A": 0.0, "form B": 0.24, "form C": 0.56}, "neighbours_of_the_ion_that_moves_farthest": {"at_the_limiting_saddle": "2 Sn at 2.82 Å and 4 Br at 3.12 to 3.22 Å", "nearest_other_atom_there": "Br at 3.67 Å", "nearest_Sn_there_had_they_not_moved": "2.69 to 2.81 Å"}, "by_the_learned_potential_alone": {"barrier_in_all_three_directions_without_size_correction_eV": null, "energies_along_the_limiting_hop_without_size_correction_eV": [0.58, 0.59, 0.6, 0.6, 0.56, 0.58, 0.58], "limiting_hop_bows_by_Å": 0.3}}, "structure": {"cell": {"a": 8.574, "b": 4.181, "c": 10.433}, "sites": [["Sn", "4c", 0.1246, 0.25, 0.1684], ["Br", "4c", 0.0118, 0.25, 0.6799], ["Br", "4c", 0.3334, 0.25, 0.4483]], "relaxed_in": "r²SCAN+rVV10", "starting_structure": "a calculated one from the Materials Project"}, "ground_state": {"method": "r²SCAN+rVV10", "program": "dft", "energy_above_hull_meV_per_atom": 0, "magnetic_order": "none"}, "notes_on_the_results": {"notes": ["As the potential relaxes it in this supercell, without DFT, the interstitial can rest in several forms. Form A is at (0.42, 0.25, 0.06), with 2 Sn at 2.67 to 2.86 Å and 6 Br at 3.10 to 3.61 Å. Form B, which is 0.30 eV higher, is a pair of Br atoms 3.08 Å apart, in place of one on a site of Br1. Form C, which is 0.58 eV higher, is a pair of Br atoms 3.06 Å apart, in place of one on a site of Br1. Form D, which is 0.60 eV higher, is at (0.00, 0.00, 0.50), with 4 Sn at 3.80 to 3.98 Å, 2 Br at 2.57 Å and 4 more Br at 3.33 to 3.79 Å.", "For the lowest interstitial and 1 of the other forms, DFT's energy is that of a structure which the potential relaxed and DFT didn't, since DFT's forces on it were already small.", "The barrier isn't corrected for the strain between the defect and its periodic copies, which is often worth 0.1 eV. The potential's correction, from a cell of 288 atoms (21.5 Å), wasn't applied, since not every form and saddle could be followed into that cell. With the larger cell's energies, the potential's own barrier would go from 0.60 to 0.84 eV. No elastic band was run there, and its forms and saddles were only relaxed again, so one of them may have turned into another.", "On the potential's interstitial and saddle, r²SCAN+rVV10 found forces of 0.05 eV/Å (rms). Relaxing the saddle in r²SCAN+rVV10 moved atoms by up to 0.09 Å. That took 1 step for the saddle.", "Of 14 candidate hops, the potential has a finished band for 9. The search dropped 5 of the 14 beforehand, for lying over about 5 eV halfway or for sliding to another resting place. With no correction for the cell's size, it has the limiting hop's top at 0.60 eV. The lowest hops that this calculation left to the potential are one from form A to form A, in which 2 atoms move together, by 2.50 and 2.49 Å, with its top at 0.14 eV; one from form A to form D, of 1.40 Å, at 0.71 eV.", "The easiest path, which crosses the crystal along b, takes 0.11 eV with a size correction, by a calculation that rests partly on structures which only the potential relaxed.", "The potential's own barrier has no value, since the interstitial's forms shift against each other by 0.25 eV between supercells of 48 and 288 atoms. Taken as they stand, its energies give 0.60 eV in this supercell. To the potential this lattice is squeezed, with a mean pressure of 0.7 GPa, which can shift its own values.", "In the supercell the potential has 0.14 eV for the saddle that limits its own easiest path, and on the same structures, with no atom moved, a second potential, PET-OMat, has 0.05 eV."]}, "run_times": {"this_property": ["The learned potential PET-MAD, relaxations and nudged elastic bands for an interstitial's hops, then single points of the smaller cell in PET-OMat (49 atoms, at least 9 paths, minima and saddles relaxed again with 289 atoms): 12 min on 16 vCPUs (Intel Xeon).", "The learned potential PET-MAD, finite-difference Hessian to precondition DFT's steps, 7 runs (49 atoms): 25 to 31 s each on 4 vCPUs (AMD EPYC), summing to 3.2 min.", "r²SCAN+rVV10 single point, 12 runs (49 atoms, 1 k-point, charged cell): 20 to 25 s each on 4 vCPUs (AMD EPYC), summing to 4.6 min.", "Together these used 3.6 vCPU-hours."]}}